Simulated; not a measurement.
{"formula": "ScMgHf2N", "space_group": "P4/mmm", "property": "orbital make-up of the electronic states", "method": {"name": "r²SCAN, with Löwdin's projections of the states", "program": "our DFT code", "known_error": "In our tests on 61 crystals, our DFT code and VASP agreed within 0.05 eV on a centre and 1 point on a share nine times in ten, but another choice of orbitals often changes a share by 10 to 60% of itself, and typically moves a centre by 0.1 eV, or by 0.3 for an early metal's d and 0.7 for a metal's p."}, "notes": ["Our DFT code projects the states on free atoms' orbitals, made orthogonal by Löwdin's method, and our own script averages over energy, so counts and shares are approximate.", "A shell's centre is the mean energy of the middle 80% of its filled states, over all its element's atoms, and its marks are the means around their 10% and 90% points. Its count includes its share of the bonds, so a formally empty shell has one too.", "What a shell has below the lowest energy that is counted, as in the 2s bands of N, O and F, is left out, so its count can be short.", "Energies are from the Fermi level, and states are counted down to −12 eV. A shell may have gaps between its marks, so its centre is a mean and needn't be a level. Weight in a distant band can pull a mark far out, and the centre too.", "Densities of states are of both spins, and are converged to about 5%, except beside narrow peaks and in dips. Those at the Fermi level are averaged over about 0.1 eV, so beside a steep edge they take in its tail.", "The rest of the states lies in shells that aren't named, such as most elements' outer s, or in no orbital, as between the atoms. Most metals' empty p shells aren't projected on, so their neighbours' counts and shares take in part of that weight.", "The d shell of Sc is wide enough to take in part of the neighbours' states, so its weight in the filled states and at the Fermi level can be too high.", "These states are calculated without spin–orbit coupling, which would split Hf 5d."], "values": {"filled_shells": {"Sc 3d": {"electrons_per_atom": 1.9, "centre_eV": -1.75, "lower_mark_eV": -5.1, "upper_mark_eV": -0.3}, "Hf 5d": {"electrons_per_atom": 3.1, "centre_eV": -1.98, "lower_mark_eV": -5.3, "upper_mark_eV": -0.4}, "N 2p": {"electrons_per_atom": 4.1, "centre_eV": -5.11, "lower_mark_eV": -6.5, "upper_mark_eV": -3.7}}, "states_at_the_fermi_level_per_eV_per_atom": 0.45, "mean_states_per_eV_per_atom_in_ranges_from_the_fermi_level": {"−1.5 to 0 eV": 0.67, "−0.3 to 0 eV": 0.43, "0 to 0.3 eV": 0.51, "0 to 1.5 eV": 0.78}, "shares_at_the_fermi_level_percent": {"Hf 5d": 64, "Sc 3d": 26, "N 2p": 3, "the rest": 7}, "states_at_the_fermi_level_per_eV_per_atom_of_its_element": {"Sc 3d": 0.58, "Hf 5d": 0.73, "N 2p": 0.057}}, "structure": {"cell": {"a": 4.447, "c": 4.491}, "sites": [["Sc", "1a", 0, 0, 0], ["Mg", "1c", 0.5, 0.5, 0], ["Hf", "2e", 0, 0.5, 0.5], ["N", "1b", 0, 0, 0.5]], "relaxed_in": "r²SCAN", "starting_structure": "a calculated one from the Alexandria database"}, "ground_state": {"method": "r²SCAN", "program": "our DFT code", "energy_above_hull_meV_per_atom": 110, "magnetic_order": "none"}, "notes_on_the_results": {"notes": ["Within 1.5 eV of the Fermi level the density of states, per eV and atom and averaged over about 0.1 eV, is highest (1.47) at +1.15 eV. Within 1.5 eV of the Fermi level it is lowest (0.37) at −0.55 eV."]}, "run_times": {"this_property": ["Our DFT code, r²SCAN single point with density of states (5 atoms, 8×8×8 k-mesh, 15×15×15 k-mesh for the density of states): 27 s on 4 vCPUs (AMD EPYC)."]}}